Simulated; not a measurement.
{"formula": "Sr2Ti7O16", "space_group": "R-3", "property": "lattice thermal conductivity", "of": {"temperature_K": 600}, "method": {"name": "the phonons' Boltzmann equation with three-phonon, four-phonon and isotope scattering, and wave-like tunnelling between branches, on forces from r²SCAN", "program": "The DFT code, phono3py 4.13 and FourPhonon 1.3, with our own scripts for the force constants", "known_error": "In our tests near 300 K, some in PBEsol, crystals that were too anharmonic for this method or had imaginary modes came out at 0.3 to 4 times the measured value."}, "notes": ["The crystal is taken as perfectly ordered, and any mixing of its elements on one kind of site, as in a solid solution, would usually lower the conductivity, and greatly if their masses differ widely.", "An element's sites are numbered in the order in which the structure lists them.", "Wavevectors q are in the reciprocal axes of the conventional cell.", "The remaining notes are on the crystal's structure and ground state.", "The gap in r²SCAN is typically 20 to 30% too narrow, by our tests."], "caution": "Some of these results are doubtful; see the notes after them.", "structure": {"cell": {"a": 6.094, "c": 25.025}, "sites": [["Sr", "6c", 0, 0, 0.3333], ["Ti", "3a", 0, 0, 0], ["Ti", "18f", 0.0007, 0.3731, 0.8831], ["O", "6c", 0, 0, 0.2323], ["O", "6c", 0, 0, 0.4322], ["O", "18f", 0.0059, 0.2699, 0.9551], ["O", "18f", 0.0171, 0.2837, 0.1373]], "relaxed_in": "r²SCAN", "starting_structure": "a guess, made by putting other elements into a known structure and scaling its cell"}, "values": {"conductivity_W_per_m_K": null}, "ground_state": {"method": "r²SCAN", "program": "dft", "energy_above_hull_meV_per_atom": 69, "magnetic_order": "none"}, "notes_on_the_results": {"notes": ["The conductivity isn't settled, since at 600 K the calculated widths of its phonons are on average 13.4% of their frequencies, and we trust this perturbation theory only up to 8%. The fitted force constants give no imaginary phonon.", "The solution itself came to 2.02 W/(m K), as a mean over directions. That and the figures below may be far off, and count as no values. In our tests, crystals that were too anharmonic mostly came out at 0.4 to 0.9 times their measured conductivities, but CuI at 4 times. The force constants were fitted to the forces in 56 randomly displaced supercells, with Born charges found by perturbation theory with r²SCAN.", "By direction, the solution came to 1.87 W/(m K) in the plane of a and b, and 2.33 along c.", "The heat capacity is 3.56 MJ/(m³ K). In displacements as large as classical thermal motion's, the cubic forces are 18% of the harmonic ones. The strongest bonds set that figure, which says little of a loosely held atom. Over all the modes, most of which carry little heat, the phonons' widths are on average 13.4% of their frequencies. Four-phonon collisions make 21% of the scattering of those that carry the heat.", "Half of the heat is carried by phonons below 85 cm⁻¹, and nine tenths below 413, in a spectrum that reaches 805. Half is carried by free paths of over 1.7 nm, in modes that hold 0.74% of the heat capacity. Half is carried by phonons that are faster than 3.6 km/s, and half by those that live longer than 0.53 ps. These medians follow whichever modes still carry the heat, so more scattering can raise them.", "By frequency, in steps of 100 cm⁻¹ from zero, the shares of the heat are 54, 19, 9, 7, 5 and 3%, with 3% above 600. By branch, counted from the lowest at each wavevector, the first 6 carry 19, 26, 12, 5, 2 and 1%, and the other 69 together 34%.", "These are the 8 modes with the largest shares of the heat on this mesh of 225 wavevectors, each with its number of equivalent wavevectors, its frequency, speed and lifetime, and their joint share: branch 3 at q = (0, 0, 1/3), ×2, 41 cm⁻¹, 9.0 km/s, 5.8 ps, 7.3%; branch 2 at q = (0, 1/5, 1/3), ×6, 62 cm⁻¹, 4.2 km/s, 1.2 ps, 3.3%; branch 2 at q = (1/5, 0, 1/3), ×6, 61 cm⁻¹, 4.1 km/s, 1.3 ps, 3.3%; branch 3 at q = (0, 0, 2/3), ×2, 80 cm⁻¹, 8.4 km/s, 2.3 ps, 3.2%; branch 2 at q = (0, 0, 1/3), ×2, 21 cm⁻¹, 4.8 km/s, 9.1 ps, 3.1%; branch 1 at q = (0, 0, 1/3), ×2, 21 cm⁻¹, 4.8 km/s, 9.1 ps, 3.1%; branch 2 at q = (1/5, 0, 0), ×6, 61 cm⁻¹, 4.1 km/s, 1.1 ps, 3.0%; branch 2 at q = (1/5, 0, 2/3), ×6, 68 cm⁻¹, 4.0 km/s, 1.4 ps, 2.5%. The modes nearest Γ also stand for the longer waves that the mesh misses, so their shares, and those of the lowest frequencies, depend on the mesh. The four-phonon rates are sampled at random, so the lifetime and share of a mode that is scattered mostly that way can be far off.", "It would be 9% higher without four-phonon scattering, the same with one isotope of each element, and the same by relaxation times. Tunnelling between modes gives 74% of it, or 1.5 W/(m K), which is left out of the shares of the heat above. In grains of 100 nm, whose walls scatter every phonon, it is 2.00 W/(m K), or 99% as much. Of the heat in those grains, tunnelling aside, half is carried below 93 cm⁻¹ and nine tenths below 421, and the lowest three branches carry 56%. With the bulk crystal's tunnelling, the conductivity within such a grain is 1.85 W/(m K) along a, 1.85 along b and 2.28 along c. Tunnelling isn't calculated again for the mean values without four-phonon scattering, with one isotope of each element and in grains, but is held at 1.5 W/(m K).", "By the fitted force constants, the lowest optical mode at Γ is 86 cm⁻¹, with 68% of its kinetic energy on Ti (35% on Ti2 and 34% on Ti1), 18% on O and 14% on Sr; and the lowest mode of the waves that double the cell, at q = (0, 0, 3/2), is 83 cm⁻¹, moving the atoms mostly perpendicular to c, with 50% of its kinetic energy on Sr, 39% on Ti (21% on Ti1 and 17% on Ti2) and 11% on O.", "At 600 K its phonons are strongly damped. Heat then also shifts their frequencies, which is left out, and can change the value by a third or more.", "A separate calculation of its harmonic spectrum, by frozen waves, found no imaginary mode at its own wavevectors."]}, "run_times": {"this_property": ["Drawing of randomly displaced supercells: 3 s on 4 vCPUs (AMD EPYC).", "r²SCAN single point, 54 runs: from 12 s (125 atoms, 2 k-points) to 49 s (125 atoms, 2×2×2 k-mesh) on 16 vCPUs (AMD EPYC), summing to 19 min.", "r²SCAN single point, 6 runs: from 27 s to 34 s (both of those: 75 atoms, 4 k-points) on 4 vCPUs (AMD EPYC), summing to 3.1 min.", "r²SCAN DFPT permittivity and Born charges with their ground state (25 atoms, 49 k-points, further k-points of its own for the field's response): 17 s on 16 vCPUs (AMD EPYC).", "phono3py and FourPhonon, phonon Boltzmann transport with three-phonon scattering and randomly sampled four-phonon processes, after a fit of force constants to given forces (25 atoms, 225 three-phonon q-points): 4.8 min on 16 vCPUs (Intel Xeon).", "Together these used 6.7 vCPU-hours."]}}